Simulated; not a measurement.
{"formula": "InCr2F6", "space_group": "C2", "property": "magnetic ground state among collinear orders", "method": {"name": "r²SCAN+U (U = 1 eV on Cr)", "program": "dft", "known_error": "On oxides and halides with a U in our tests, it told rightly whether a magnet has a net moment or is an antiferromagnet in 158 of 184, missed measured ordered moments by 0.3 μB on average, and gave an order to 10 of 11 that really have none. Its competing phases and elements may have used any of our builds. Put on one zero, their energies agreed within 0.13 meV per atom in nine of ten, but about one magnetic run in fifty ended in another state."}, "notes": ["The moments are spins alone, and a site's is that within a sphere whose radius is about 0.4 of its atom's shortest bond.", "A label such as Cr1 counts that element's sites, in the structure's order.", "In our tests on five chlorides and bromides, the gap in r²SCAN with a U was up to 1.5 eV too narrow. We have tested no fluoride, whose gap may be several eV too narrow."], "caution": "Some of these results are doubtful; see the notes after them.", "structure": {"cell": {"a": 5.642, "b": 9.044, "c": 5.865, "beta": 91.29}, "sites": [["In", "2a", 0, 0, 0], ["Cr", "2b", 0, 0.3257, 0.5], ["Cr", "2b", 0, 0.662, 0.5], ["F", "4c", 0.1227, 0.49, 0.6835], ["F", "4c", 0.1374, 0.1841, 0.6997], ["F", "4c", 0.2029, 0.815, 0.6568]], "relaxed_in": "r²SCAN+U (U = 1 eV on Cr)", "starting_structure": "a calculated one from the Alexandria database"}, "values": {"magnetic_order": "antiferromagnetic", "kind_of_order_is_decided_in_this_method": false, "net_moment_μB_per_formula_unit": 0.0, "site_moments_μB": {"Cr1": [2.4, -2.4], "Cr2": [3.14, -3.14], "F2": [0.04, -0.04]}, "list_of_orders": [{"order": "the ground state's order (spins opposed in all of the Cr1–Cr2 pairs at 3.05 Å, none at 3.19 Å and all of the Cr1–Cr1 pairs at 5.86 Å)", "energy_meV_per_magnetic_atom": -0.3}, {"order": "spins opposed in all of the Cr1–Cr2 pairs at 3.05 Å, none at 3.19 Å and none of the Cr1–Cr1 pairs at 5.86 Å", "energy_meV_per_magnetic_atom": -0.1}, {"order": "parallel spins", "energy_meV_per_magnetic_atom": 0}]}, "ground_state": {"method": "r²SCAN+U", "program": "dft", "energy_above_hull_meV_per_atom": 87}, "notes_on_the_results": {"notes": ["By their coarse meshes of k-points, the list's energies can be several meV off.", "The lowest orders that were compared lie within 1 meV per magnetic atom of each other, so in this method the crystal would order only below about 10 K, if at all, unless other pairs of spins couple more strongly.", "The magnetic order is undecided, since the lowest states are too close to rank with confidence. One of them has a net moment of 7.0 μB per formula unit, and the values are for another. Spins are opposed in all of the Cr1–Cr2 pairs at 3.04 Å and in none at 3.19 Å.", "This is the lowest state found from 13 collinear starts. The list's distances and energies, per Cr, are from rougher runs with fewer k-points, on the structure relaxed from parallel spins. With the two compared states relaxed and with the full k-points, this state lies 0.3 meV per Cr below parallel spins. The gap depends on the order: in r²SCAN+U and on the same k-points, another state, with a net moment of 7.0 μB per formula unit, has a gap that is 0.12 eV narrower. The list leaves out further states, from +0.3 up.", "The electrons with a U may settle in several states, and this is the lowest that a search found in this cell."]}}